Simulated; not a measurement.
{"what": "The passage of one Ti atom through monolayer 1H-WS₂ with no defect.", "series": ["Metals through monolayer 1H-WS₂ with no defect (the metal changes)", "Ti through openings in monolayer 1H-WS₂ (the opening changes)", "Ti through sheets with no defect (the sheet changes)"], "method": "Plane-wave PAW DFT in our DFT code, with a smooth cutoff about 360 eV, Gaussian smearing of 0.01 eV, a dipole correction and a search for lower electronic states at each minimum and top. Structures, and every value that names no other method, are from r²SCAN+rVV10 on Γ alone, at its own lattice constant. The values of HSE06+rVV10, rev-vdW-DF2, RPBE are single points at those structures, and not their own minima or saddles. HSE06's rVV10 has our DFT code's own fitted damping. RPBE has no dispersion. VASP 6.6.1 repeated r²SCAN+rVV10's single points with its own PAW datasets, at 600 eV. Each value under energies includes the change that r²SCAN+rVV10 gave on a Γ-centred 3×3 k-mesh. The periodic cell is neutral, with one guest, and the sheet free-standing, with no substrate, metal film or field. Energies are static, with no zero-point or thermal terms, and with collinear spin and no spin–orbit coupling.", "search": "The learned potential PET-MAD-S 1.6 proposed the structures: it dropped the atom on up to ten spots of each face (or of one, where they're alike) and put it at 16 random places in the sheet, all within 2.4 Å of the cell's middle, and relaxed 10 ways through, of which 3 had their minima relaxed in DFT. The minima and tops given here were then relaxed in r²SCAN+rVV10, with every atom free and the cell fixed, the tops by a climbing elastic band. The atom was also dropped on any of the usual sites that those lacked in r²SCAN+rVV10 itself. The path is the lowest over all those hops, which may be joined through copies by symmetry. Hops that looked far lower than the highest weren't climbed. No path was tried on which the atom stays behind in place of one of the sheet's, so a lower route may exist.", "lab_check": "The barriers are unchecked, as we found no measured one for a metal's passage through a known opening. Against related measurements, mostly on supported sheets or bulk crystals, r²SCAN+rVV10 missed two of our marks. Taking a top under the free atom's energy plus 0.3 eV as passable, it gave 4 of 5 reported outcomes (3 of them inferred with DFT's help), but not the only one that was blocked, Au at bilayer silica. For K on graphene it gave a binding 46% (0.46 eV) stronger, and a height just over 7% lower, than those on graphite, against marks of 25% and 7%. It met our marks on 6 bond lengths in graphene's holes (1.2% off on average; 4 are EXAFS fits of N-doped carbon powders) and on adatoms' sites and magnetism (5 of 6 right, but not Co's site).", "known_errors": "The search can miss a lower path or minimum. A second one, with other random starts and twice the effort, moved 5 of 58 random cases' barriers by over 0.1 eV: one down by 0.4 eV (53%), and four up by 8 to 14%. Another learned potential led DFT to a barrier over 0.1 eV lower in 2 of 27 (by 4 to 5%), and to such a deeper minimum in 1 of 28 (by 7% of its binding). Cells about twice as large moved 10 barriers by 0.05 eV on average (1.5% of their mean, but 45% of the smallest), and their binding energies by up to 7%, though the cases that depend most on the k-mesh weren't among them. In 4 cases VASP, on the same structures, differed by up to 0.02 eV in the barrier (at most 8%) and up to 0.13 eV in the binding energy (29% of that one).", "definitions": "A minimum counts if the guest has pulled none of the sheet's atoms from its place, or else only where no other was found. A landing is the lowest such one that an atom dropped from that side relaxed into, which can lie within the sheet, or at which the proposed paths stopped at over 2.1 Å from the middle on that side, if the way from there has the same top. A barrier is the path's top over that landing, so it leaves out the energy to get away again afterwards. The binding energy is the free atom's and the empty sheet's, less that of the deepest minimum that counts, which needn't lie on the path. A height is over the sheet's middle plane, as that lies about the atom. The solid metal is hcp Ti.", "empty_sheet": {"cell": "W27S54", "unstrained_lattice_constant_A": 3.17, "faces_are_alike": true, "widest_straight_channel_radius_to_the_nuclei_A": 1.83, "cell_moment_muB": {"r²SCAN+rVV10": 0.0, "HSE06+rVV10": 0.0, "rev-vdW-DF2": 0.0, "RPBE": 0.0, "r²SCAN+rVV10 in VASP": 0.0}, "highest_filled_and_lowest_empty_level_from_the_upper_vacuum_eV": {"r²SCAN+rVV10": [-5.95, -3.98], "HSE06+rVV10": [-6.19, -3.83]}}, "free_atom_moment_muB": {"r²SCAN+rVV10": 4.0, "HSE06+rVV10": 2.0, "rev-vdW-DF2": 3.47, "RPBE": 3.67, "r²SCAN+rVV10 in VASP": 4.0}, "outcome": "A trap lies on the path, out of which the atom has to climb about 3.7 eV in r²SCAN+rVV10, more than the barrier from above. In r²SCAN+rVV10 the cell's moment is 4 μB at the upper landing and 0 at the top, so the barrier assumes that the spin changes freely on the way.", "energies": {"barrier_from_above_eV": {"r²SCAN+rVV10": 2.96, "HSE06+rVV10": 2.72, "rev-vdW-DF2": 2.82, "RPBE": 3.27, "r²SCAN+rVV10 in VASP": 2.95}, "binding_energy_eV": {"r²SCAN+rVV10": 1.87, "HSE06+rVV10": 1.65, "rev-vdW-DF2": 2.16, "RPBE": 1.54, "r²SCAN+rVV10 in VASP": 1.88}, "top_over_the_free_atom_eV": {"r²SCAN+rVV10": 1.08, "HSE06+rVV10": 1.07, "rev-vdW-DF2": 0.66, "RPBE": 1.73, "r²SCAN+rVV10 in VASP": 1.08}, "deepest_minimum_over_the_solid_metal_eV": {"r²SCAN+rVV10": 3.0}, "top_over_the_solid_metal_eV": {"r²SCAN+rVV10": 5.96}}, "agreement": {"barrier_from_above": "The 4 functionals span 0.55 eV (19% of r²SCAN+rVV10's value), and agree on the sign.", "binding_energy": "The 4 functionals span 0.62 eV (33% of r²SCAN+rVV10's value), and agree on the sign.", "top_over_the_free_atom": "The 4 functionals span 1.07 eV (99% of r²SCAN+rVV10's value), and agree on the sign."}, "landing_from_above": {"height_A": 3.03, "nearest_neighbours_A": {"S": [2.37, 2.37, 2.43], "W": [3.03]}, "guest_hirshfeld_moment_muB": 2.27, "guest_bader_charge_e": 1.08, "largest_move_of_a_sheet_atom_A": 0.12, "cell_moment_muB": {"r²SCAN+rVV10": 4.0, "HSE06+rVV10": 4.0, "rev-vdW-DF2": 4.0, "RPBE": 4.0, "r²SCAN+rVV10 in VASP": 4.0}, "highest_filled_and_lowest_empty_level_from_the_upper_vacuum_eV": {"r²SCAN+rVV10": [-3.85, -3.51], "HSE06+rVV10": [-3.93, -3.4]}}, "top_of_the_path": {"height_A": 0.01, "nearest_neighbours_A": {"S": [2.28, 2.28, 2.54, 2.54], "W": [2.46, 2.5, 2.72, 3.12]}, "guest_hirshfeld_moment_muB": 0.0, "guest_bader_charge_e": 1.41, "sheet_bonds_opened": ["S–W from 2.41 to 4.06 Å", "S–W from 2.41 to 4.05 Å"], "sheet_bonds_made": ["S–W from 3.98 to 2.52 Å", "S–W from 3.98 to 2.52 Å"], "largest_move_of_a_sheet_atom_A": 1.52, "cell_moment_muB": {"r²SCAN+rVV10": 0.0, "HSE06+rVV10": 0.0, "rev-vdW-DF2": 0.0, "RPBE": 0.0, "r²SCAN+rVV10 in VASP": 0.0}, "highest_filled_and_lowest_empty_level_from_the_upper_vacuum_eV": {"r²SCAN+rVV10": [-5.27, -4.51], "HSE06+rVV10": [-5.56, -4.42]}, "energy_of_bending_the_sheet_alone_eV": 8.15}, "lower_minimum_with_an_atom_of_the_sheet_out_of_its_place": {"under_the_deepest_that_counts_eV": 0.82, "height_A": 2.16, "from_the_axis_A": 0.95, "nearest_neighbours_A": {"S": [2.1, 2.49, 2.49], "W": [2.73, 2.73, 3.33]}, "sheet_bonds_opened": ["S–W from 2.41 to 4.26 Å", "S–W from 2.41 to 4.26 Å", "S–W from 2.41 to 3.66 Å"]}, "path": {"about": "From above to below, in r²SCAN+rVV10, without the finer mesh. Energies count from the landing from above, and the images' include the smearing's entropy.", "steps": [{"minimum_eV": 0.0, "height_A": 3.03, "nearest_neighbours_A": {"S": [2.37, 2.37, 2.43], "W": [3.03]}}, {"hop": "not climbed, as it looked far lower than the highest"}, {"minimum_eV": 0.39, "height_A": 2.62, "nearest_neighbours_A": {"S": [2.23, 2.24, 2.25], "W": [3.16, 3.19, 3.21]}}, {"hop": "climbed", "top_eV": 2.86, "images_height_A": [2.62, 1.98, 1.78, 1.2, 1.04, 0.21, 0.01, -0.0], "images_eV": [0.39, -0.32, -0.49, 1.72, 2.13, 2.59, 2.86, 2.82], "images_cell_moment_muB": [2.0, 0.0, 0.0, 0.0, 0.0, 0.0, 0.0, 0.0], "its_dips_relaxed": [{"minimum_eV": -0.82, "height_A": 2.15, "nearest_neighbours_A": {"S": [2.1, 2.49, 2.49], "W": [2.73, 2.73, 3.33]}}]}, {"minimum_eV": 2.82, "height_A": -0.0, "nearest_neighbours_A": {"S": [2.31, 2.31, 2.52, 2.52, 2.7, 2.7], "W": [2.43, 2.58, 2.61, 3.25]}}, {"hop": "a copy of another by symmetry", "top_eV": 2.86, "images_height_A": [0.0, -0.01, -0.21, -1.04, -1.2, -1.78, -1.98, -2.62], "images_eV": [2.82, 2.86, 2.59, 2.13, 1.72, -0.49, -0.32, 0.39], "images_cell_moment_muB": [0.0, 0.0, 0.0, 0.0, 0.0, 0.0, 0.0, 2.0], "its_dips_relaxed": [{"minimum_eV": -0.82, "height_A": -2.15, "nearest_neighbours_A": {"S": [2.1, 2.49, 2.49], "W": [2.73, 2.73, 3.33]}}]}, {"minimum_eV": 0.39, "height_A": -2.62, "nearest_neighbours_A": {"S": [2.23, 2.24, 2.25], "W": [3.16, 3.19, 3.21]}}, {"hop": "not climbed, as it looked far lower than the highest"}, {"minimum_eV": 0.0, "height_A": -3.03, "nearest_neighbours_A": {"S": [2.37, 2.37, 2.43], "W": [3.03]}}], "higher_paths_tops_eV": [3.44, 3.46]}, "structures": {"about": "Cartesian positions in Å, from r²SCAN+rVV10, of the guest and of 24 of the sheet's atoms about its way.", "cell": [[14.265, 8.236, 0.0], [-14.265, 8.236, 0.0], [0.0, 0.0, 17.0]], "empty": ["W 3.17 1.83 0.00", "S -3.17 3.66 1.56", "S -3.17 3.66 -1.56", "W 0.00 1.83 0.00", "S 1.59 0.92 1.56", "S 1.59 0.92 -1.56", "W -1.58 4.58 0.00", "S 0.00 3.66 1.56", "S 0.00 3.66 -1.56", "W 1.59 4.58 0.00", "S 3.17 3.66 1.56", "S 3.17 3.66 -1.56", "W -1.58 -0.92 0.00", "S 0.00 -1.83 1.56", "S 0.00 -1.83 -1.56", "W 1.59 -0.92 0.00", "W -4.76 -0.92 0.00", "S -3.17 -1.83 1.56", "S -3.17 -1.83 -1.56", "S -4.76 0.92 1.56", "S -4.76 0.92 -1.56", "W -3.17 1.83 0.00", "S -1.58 0.92 1.56", "S -1.58 0.92 -1.56"], "landing_from_above": ["Ti -0.05 1.86 3.08", "W 3.18 1.86 0.01", "S -3.18 3.67 1.59", "S -3.17 3.66 -1.55", "W -0.02 1.84 0.05", "S 1.61 0.90 1.61", "S 1.56 0.93 -1.52", "W -1.59 4.57 0.02", "S 0.02 3.74 1.64", "S 0.00 3.65 -1.53", "W 1.61 4.58 0.00", "S 3.19 3.68 1.58", "S 3.18 3.66 -1.57", "W -1.58 -0.94 0.00", "S -0.01 -1.85 1.58", "S 0.00 -1.84 -1.57", "W 1.56 -0.94 0.01", "W -4.75 -0.92 0.00", "S -3.18 -1.85 1.56", "S -3.17 -1.83 -1.57", "S -4.77 0.91 1.56", "S -4.74 0.92 -1.56", "W -3.17 1.84 0.02", "S -1.64 0.86 1.64", "S -1.57 0.92 -1.53"], "top_of_the_path": ["Ti -1.11 2.12 0.01", "W 3.58 1.53 0.00", "S -3.15 3.59 1.50", "S -3.15 3.60 -1.50", "W 1.35 2.54 0.00", "S 1.81 0.85 1.60", "S 1.81 0.85 -1.60", "W -1.60 4.80 0.00", "S -0.01 3.80 1.57", "S -0.02 3.79 -1.57", "W 1.53 5.00 0.00", "S 3.08 3.59 1.50", "S 3.08 3.59 -1.50", "W -1.68 -0.95 0.00", "S -0.02 -1.77 1.56", "S -0.02 -1.77 -1.56", "W 1.61 -0.94 0.00", "W -4.89 -0.97 0.00", "S -3.27 -1.88 1.55", "S -3.27 -1.88 -1.55", "S -5.00 0.80 1.63", "S -5.00 0.80 -1.63", "W -3.53 1.65 0.00", "S -1.90 0.78 1.67", "S -1.90 0.78 -1.67"]}, "run_times": ["relaxation with r²SCAN+rVV10 in our DFT code (3 atoms): 5 s on 8 vCPUs (AMD EPYC).", "starting structures, relaxed by the learned potential PET-MAD-S 1.6 (81 atoms): 47 s on 4 vCPUs (AMD EPYC).", "r²SCAN+rVV10 relaxations in our DFT code, with searches for lower electronic states, 13 runs (81 to 82 atoms): 54 to 560 s each on 16 vCPUs (AMD EPYC).", "a search for resting places and paths, by the learned potential PET-MAD-S 1.6 (82 atoms): 1,085 s on 8 vCPUs (AMD EPYC).", "r²SCAN+rVV10 climbing elastic band in our DFT code, with a search for lower electronic states at its top, 5 runs (82 atoms): 544 to 4,667 s each on 16 vCPUs (AMD EPYC, Intel Xeon).", "single points in our DFT code, with searches for lower electronic states, by r²SCAN+rVV10, rev-vdW-DF2, RPBE, 4 runs (1 to 82 atoms): 365 to 539 s each on 16 vCPUs (AMD EPYC).", "HSE06+rVV10 single point in our DFT code, started from r²SCAN+rVV10's, with searches for lower electronic states, 3 runs (81 to 82 atoms): 24 to 46 s each on one H200.", "single points in our DFT code, with searches for lower electronic states, by r²SCAN+rVV10 (81 atoms): 144 s on 16 vCPUs (AMD EPYC).", "HSE06+rVV10 single point in our DFT code, started from r²SCAN+rVV10's, with searches for lower electronic states (1 atoms): 19 s on one H100.", "r²SCAN+rVV10 single points of the free atom in our DFT code, from 2 starts of its spin, with searches for lower electronic states (1 atoms): 223 s on 8 vCPUs (Intel Xeon).", "rev-vdW-DF2 single points of the free atom in our DFT code, from 2 starts of its spin, with searches for lower electronic states (1 atoms): 129 s on 8 vCPUs (Intel Xeon).", "RPBE single points of the free atom in our DFT code, from 2 starts of its spin, with searches for lower electronic states (1 atoms): 143 s on 8 vCPUs (Intel Xeon).", "HSE06+rVV10 single points of the free atom in our DFT code, from 2 starts of its spin, with searches for lower electronic states (1 atoms): 151 s on 8 vCPUs (AMD EPYC).", "r²SCAN+rVV10 relaxation of the solid metal in our DFT code (2 atoms): 10 s on 8 vCPUs (AMD EPYC)."]}